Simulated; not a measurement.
{"formula": "Zn2Sn2SbAs3", "space_group": "C2", "property": "phonon spectrum", "method": {"name": "harmonic phonons by finite displacements in r²SCAN+rVV10", "program": "The DFT code for the forces and phonopy 4.13 for the dynamical matrices, with our own scripts for the force constants, their interpolation and the sums", "known_error": "In our tests of r²SCAN on insulators without moments, the highest optical frequency at Γ, without any longitudinal shift, was typically 1.3% from the measured one (91 crystals) and the entropy at 298 K 1.2% (62), with nine in ten within about 6 and 4%, but one soft polar mode was 30% too low. Those tests had phonopy's usual interpolation, and not this one, which hasn't been tested against measurement. It's least sure for the softest sound waves, which it can make too stiff or too soft, and so for the displacements, above all in layers, chains or molecules."}, "notes": ["The force constants are from frozen waves at 6 distinct wavevectors, on a superlattice that is at least 11 Å across.", "The band gap in r²SCAN+rVV10 is too small for Born charges, so the LO–TO splitting is left out near Γ, and the top of each band of modes may be too low. So may the highest frequency, and any gap between the bands may be too wide or not be real.", "The sums over the modes are given whether or not the crystal survives to each temperature, and leave out anharmonicity and thermal expansion.", "An instability between the calculated wavevectors could be missed, as could a weak one to a uniform strain.", "The Debye temperature is that of a Debye spectrum with the same mean frequency, and can lie far from the usual one, which rests on the sound waves.", "Wavevectors q are in the reciprocal axes of the conventional cell.", "The values leave out spin–orbit coupling.", "The remaining notes are on the crystal's structure and ground state.", "The ground state's two gaps alone don't show whether spin–orbit coupling has inverted the bands.", "With spin–orbit coupling a gap in r²SCAN+rVV10 is usually too narrow, unless the bands are inverted, so it needn't be nearer the real one than the gap without."], "caution": "Some of these results are doubtful; see the notes after them.", "structure": {"cell": {"a": 13.328, "b": 5.943, "c": 5.956, "beta": 116.46}, "sites": [["Zn", "4c", 0.1314, 0, 0.8672], ["Sn", "4c", 0.1276, 0.4761, 0.3874], ["Sb", "2a", 0, 0.7682, 0], ["As", "2b", 0, 0.2106, 0.5], ["As", "4c", 0.2498, 0.7372, 0.7707]], "relaxed_in": "r²SCAN+rVV10", "starting_structure": "a calculated one from the Open Quantum Materials Database"}, "values": {"has_imaginary_modes": false, "highest_frequency_cm-1": 238, "optical_frequencies_at_gamma_cm-1": [58, 58, 77, 81, 83, 86, 160, 164, 169, 169, 183, 187, 208, 209, 212, 217, 222, 222, 227, 232, 237], "frequencies_at_zone_boundary_cm-1": {"q = (1/2, 1/2, 1/2)": [44, 44, 46, 47, 55, 59, 80, 81, 129, 133, 161, 167, 187, 190, 191, 204, 212, 214, 219, 220, 222, 226, 233, 238], "q = (1, 0, 0)": [49, 51, 53, 56, 58, 60, 62, 62, 106, 111, 177, 182, 183, 187, 199, 207, 210, 217, 219, 222, 224, 226, 234, 237], "q = (1, 0, 1/2)": [52, 58, 63, 64, 68, 71, 83, 88, 103, 123, 147, 154, 180, 181, 198, 203, 207, 216, 219, 223, 227, 231, 234, 236], "q = (1/2, 1/2, 0)": [52, 57, 63, 66, 67, 70, 84, 87, 107, 120, 147, 153, 178, 183, 194, 204, 208, 217, 222, 224, 227, 228, 233, 236], "q = (0, 0, 1/2)": [53, 56, 63, 67, 67, 69, 85, 87, 109, 119, 148, 152, 179, 180, 195, 205, 209, 214, 222, 224, 225, 232, 232, 236]}, "dispersion_cm-1": {"(ζ, 0, 0)": {"ζ = 0": [0, 0, 0, 58, 58, 77, 81, 83, 86, 160, 164, 169, 169, 183, 187, 208, 209, 212, 217, 222, 222, 227, 232, 237], "ζ = 1/4*": [17, 17, 29, 58, 58, 74, 78, 79, 81, 164, 167, 169, 171, 172, 194, 208, 209, 215, 218, 222, 222, 227, 231, 237], "ζ = 1/2*": [32, 32, 55, 58, 59, 69, 71, 72, 73, 152, 170, 175, 176, 177, 198, 207, 209, 217, 221, 222, 223, 227, 229, 237], "ζ = 3/4*": [43, 44, 56, 57, 61, 62, 64, 66, 85, 131, 175, 180, 181, 184, 199, 207, 210, 217, 220, 222, 226, 226, 231, 237], "ζ = 1": [49, 51, 53, 56, 58, 60, 62, 62, 106, 111, 177, 182, 183, 187, 199, 207, 210, 217, 219, 222, 224, 226, 234, 237]}, "(0, ζ, 0)": {"ζ = 0": [0, 0, 0, 58, 58, 77, 81, 83, 86, 160, 164, 169, 169, 183, 187, 208, 209, 212, 217, 222, 222, 227, 232, 237], "ζ = 1/4*": [32, 34, 52, 64, 67, 68, 74, 85, 90, 147, 153, 174, 176, 181, 182, 206, 207, 214, 220, 224, 225, 226, 232, 236], "ζ = 1/2*": [53, 54, 57, 60, 73, 80, 80, 86, 105, 128, 137, 166, 168, 190, 191, 205, 208, 218, 223, 224, 226, 228, 232, 235], "ζ = 3/4*": [54, 55, 57, 61, 64, 65, 67, 73, 111, 116, 152, 175, 175, 193, 196, 206, 214, 220, 221, 222, 225, 228, 230, 234], "ζ = 1": [49, 51, 53, 56, 58, 60, 62, 62, 106, 111, 177, 182, 183, 187, 199, 207, 210, 217, 219, 222, 224, 226, 234, 237]}, "(0, 0, ζ)": {"ζ = 0": [0, 0, 0, 58, 58, 77, 81, 83, 86, 160, 164, 169, 169, 183, 187, 208, 209, 212, 217, 222, 222, 227, 232, 237], "ζ = 1/8*": [17, 20, 31, 60, 62, 72, 76, 84, 87, 156, 160, 173, 175, 176, 188, 207, 209, 213, 218, 223, 223, 227, 231, 237], "ζ = 1/4*": [33, 38, 58, 64, 67, 68, 74, 81, 90, 147, 157, 163, 177, 183, 189, 206, 209, 213, 219, 225, 225, 230, 230, 236], "ζ = 3/8*": [46, 53, 61, 63, 70, 73, 81, 89, 90, 134, 151, 155, 178, 182, 194, 205, 209, 214, 221, 224, 226, 230, 232, 235], "ζ = 1/2": [53, 56, 63, 67, 67, 69, 85, 87, 109, 119, 148, 152, 179, 180, 195, 205, 209, 214, 222, 224, 225, 232, 232, 236]}}, "density_of_states": {"bin_width_cm-1": 20, "percent_of_modes": [0, 1, 14, 15, 5, 2, 3, 8, 5, 10, 14, 24]}, "mean_frequency_cm-1": 150, "mean_frequency_by_element_cm-1": {"Zn": 146, "Sn": 134, "Sb": 129, "As": 171}, "debye_temperature_of_the_mean_frequency_K": 288, "widest_gap_cm-1": 0, "zero_point_energy_meV_per_atom": 27.9, "vibrational_free_energy_meV_per_atom": {"50 K": 27, "100 K": 22, "200 K": -1, "298 K": -34, "600 K": -180, "1000 K": -434}, "vibrational_entropy_J_per_K_mol_atoms": {"50 K": 5.5, "100 K": 14.3, "200 K": 28.1, "298 K": 37.3, "600 K": 54.3, "1000 K": 66.9}, "isochoric_heat_capacity_J_per_K_mol_atoms": {"50 K": 8.8, "100 K": 16.8, "200 K": 22.3, "298 K": 23.7, "600 K": 24.6, "1000 K": 24.8}, "isochoric_specific_heat_at_298_K_J_per_g_K": 0.265, "mean_on_site_force_constant_N_per_m": {"Zn": 99, "Sn": 160, "Sb": 148, "As": 150}, "rms_displacement_along_one_axis_at_298_K_Å": {"Zn": 0.115, "Sn": 0.1, "Sb": 0.1, "As": 0.098}, "rms_displacement_along_one_axis_at_0_K_Å": {"Zn": 0.049, "Sn": 0.039, "Sb": 0.039, "As": 0.042}, "rms_displacement_by_axis_at_298_K_Å": {"Zn": {"a": 0.114, "b": 0.116, "c": 0.115}, "Sn": {"a": 0.098, "b": 0.101, "c": 0.101}, "Sb": {"a": 0.1, "b": 0.099, "c": 0.1}, "As": {"a": 0.098, "b": 0.098, "c": 0.098}}}, "ground_state": {"method": "r²SCAN+rVV10", "program": "dft", "energy_above_hull_meV_per_atom": 14, "magnetic_order": "none"}, "notes_on_the_results": {"notes": ["For the interpolation, each force constant is shared among its pair's periodic images, with weights that fall as the seventh power of their distance, and the shares are then adjusted to meet Born and Huang's conditions of rotational invariance and zero stress. That leaves the modes at the superlattice's own wavevectors as they were calculated.", "With so small a gap the electrons are smeared by 0.15 eV, as a metal's are, which can put some of them across it.", "The zone's boundary is listed only where a wave doubles the cell. The softest mode there has 38% of its kinetic energy on Sn, 27% on Sb, 21% on As and 13% on Zn. Sb moves furthest.", "The spectrum has no gap wider than 6 cm⁻¹.", "The dispersion's lines are in the reciprocal axes of the conventional cell, and run from Γ up to the wave that doubles the primitive cell. A point with * is interpolated, which is least sure for the lowest branches, and can make a real mode imaginary, or an imaginary one real. Without the LO–TO splitting, its longitudinal modes may be too low at ζ = 0, and any interpolated point is less sure.", "The remaining notes are on the crystal's structure and ground state.", "In r²SCAN+rVV10, a gap as narrow as this crystal's is often half the real one, or less."]}, "run_times": {"this_property": ["r²SCAN+rVV10 single point, 114 runs: from 17 s (8 atoms, 480 k-points) to 2.6 min (16 atoms, 240 k-points) on 16 vCPUs, summing to 96 min.", "phonopy, phonon spectrum and thermal properties from given force constants (8 atoms): 2 s on 4 vCPUs (Intel Xeon).", "phonopy, phonon spectrum and thermal properties from given force constants (8 atoms): 1 s on 1 vCPU (Intel Xeon).", "phonopy, phonon density of states from given force constants (8 atoms): 1 s on 1 vCPU (Intel Xeon).", "phonopy, phonon dispersion from given force constants (8 atoms): 1 s on 1 vCPU (Intel Xeon).", "Together these used 26 vCPU-hours."]}}